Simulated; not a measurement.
{"material": "amorphous SiO₂/largely crystalline HfO₂ with an oxide layer of 75% In and 25% Mg", "family": "dipole layers between amorphous silica and largely crystalline hafnia", "design": {"dopant": "Mg", "codopant": "In", "share": 75}, "added_cations_1e14_per_cm2": {"In": 5.44, "Mg": 1.81}, "method": "Learned potentials made this structure. NEP89 quenched the two films, and PET-MAD relaxed them, and then, with every mass set to 25 u, melted the middle of the stack at 5000 K, held it at 3200 K for 4.5 ps, cooled it to 1400 K in 9 ps and then to 100 K, and relaxed it. r²SCAN at 500 eV (PAW, Γ point, dipole correction) then relaxed it for up to 12 steps, towards 0.12 eV/Å. Atoms tagged 0 stayed where the potentials put them, and those tagged 2 moved as one body. The undoped stacks' and crystalline oxides' values were calculated beforehand in the DFT code, with the same PAW files. A threshold shift is the vacuum step of a blank, which is the same stack with a layer of HfO₂, less this stack's.", "check_against_measurements": "This method missed its check: for six elements, differences between mean shifts were 0.32 V off, where 0.25 was allowed and predicting no change gives 0.44. That supports a large change's direction, and not its size. The other quantities are unchecked. No measured shift was compared for In.", "limits": "There is no silicon channel, gate metal or fixed charge, and the layer was put at the interface by hand. The potentials have no explicit long-range electrostatics. PET-MAD's energies favour large dipoles more than r²SCAN's do, so it probably exaggerates differences between layers. The slab's free faces can set its gap. The melt's height is fixed by an assumed volume for each oxide, which the added thickness mostly repeats.", "note": "This is one small glass. Its step scatters from glass to glass by 0.6 to 1.2 V, depending on the layer, so only the mean of many is a prediction. A state's shares are as the DFT code divides it among the atoms, and another division would give other shares.", "zero_of_the_shifts": "The blank only adds HfO₂ to HfO₂, which should shift nothing, yet its vacuum step lies 0.26 ± 0.05 V from that of the stack with no layer, for an unknown cause. So the zero of these shifts is unsure by about that much, and those from the blank were mostly more negative than the measured ones.", "threshold_shift_of_all_cells_V": {"mean": -0.276, "standard_error": 0.065, "cells": 128, "mean_from_the_stack_with_no_layer": -0.012}, "r2SCAN": {"vacuum_step_hafnia_less_silica_eV": -1.524, "slab_gap_eV": 3.468, "highest_filled_state_shares": {"Si": 0.02, "O": 0.95, "Hf": 0.01, "Mg": 0.0, "In": 0.02}, "lowest_empty_state_shares": {"Si": 0.06, "O": 0.56, "Hf": 0.04, "Mg": 0.01, "In": 0.32}, "threshold_shift_V": -0.781, "largest_force_left_eV_per_angstrom": 0.091, "dopants": {"In": {"effective_coordination_number": 4.69, "oxygen_bond_angstrom": 2.124, "share_of_its_oxygens_on_Si": 0.57, "share_of_its_oxygens_on_Hf": 0.52}, "Mg": {"effective_coordination_number": 4.53, "oxygen_bond_angstrom": 2.076, "share_of_its_oxygens_on_Si": 0.4, "share_of_its_oxygens_on_Hf": 0.6}}, "Si_O_Si_bridges": 38, "oxygens_on_one_Si": 20, "O_O_bonds": 0}, "structure_from_the_learned_potentials": {"cell_angstrom": [10.5, 10.5, 29.0], "elements": "Si O Si Si Si O O Si O O Si O O O O O Si O Si O O O O Si O Si Si O O O O Si O O O Si Si Si O O O Si Si Si Si O Si O O O O O O Si O O Si O O O O O O O O O Si O O Si O O Hf Hf O O O O Hf O Hf O O O O O O O Hf O O O O Hf Hf O O O Hf Hf O O Hf Hf O O O Hf O O O O O O O Hf Hf O Hf O O O O O O O O Hf O Hf O Hf Hf O O Hf O Hf O Hf O Hf Hf O O Mg O In O O In O O O In O O O In In O Mg In", "tags": "0001010000011000011101010110001101000011101101101010110000110100111010112122212111221112112122221221222122112211222122111122111212112112212211111111111111111111111", "positions_angstrom": [[4.517, 4.554, 6.27], [3.075, 4.313, 6.963], [4.161, 9.939, 6.287], [7.076, 7.959, 11.959], [8.043, 7.101, 6.353], [4.345, 0.728, 10.29], [4.951, 3.144, 5.614], [3.866, 0.668, 8.768], [1.1, 3.578, 8.63], [8.564, 9.489, 8.719], [5.426, 1.963, 6.631], [9.432, 0.373, 10.698], [0.244, 1.601, 12.494], [9.339, 2.092, 8.358], [1.422, 2.11, 6.523], [8.844, 5.83, 5.756], [1.598, 0.598, 7.104], [5.772, 8.274, 10.96], [4.354, 1.739, 11.59], [8.424, 8.377, 11.091], [9.036, 8.365, 6.415], [4.035, 6.169, 11.622], [6.899, 2.22, 7.196], [8.71, 8.067, 16.104], [2.257, 0.732, 8.582], [4.557, 7.323, 10.52], [9.328, 9.344, 10.178], [7.51, 6.721, 7.85], [4.508, 1.939, 7.984], [8.569, 0.456, 6.462], [3.168, 8.171, 10.163], [1.767, 8.584, 11.002], [5.689, 4.797, 7.377], [9.398, 3.924, 14.284], [2.621, 10.382, 6.068], [6.006, 6.187, 8.149], [9.541, 4.578, 6.472], [8.461, 1.982, 6.977], [2.983, 8.632, 15.529], [5.389, 6.166, 9.642], [0.384, 8.73, 10.145], [9.264, 9.726, 7.251], [0.353, 4.275, 14.979], [3.091, 6.884, 12.784], [1.624, 3.633, 7.077], [2.765, 2.009, 11.927], [1.706, 0.974, 12.546], [5.227, 0.574, 5.816], [7.028, 6.378, 12.362], [0.638, 4.596, 6.213], [1.731, 3.405, 14.598], [5.017, 7.252, 7.428], [1.94, 9.995, 11.85], [5.491, 1.301, 16.007], [9.304, 4.631, 8.105], [4.519, 5.859, 5.279], [5.155, 7.275, 5.802], [0.322, 10.137, 7.296], [6.971, 9.035, 13.162], [4.845, 0.74, 12.847], [6.736, 7.377, 5.418], [2.942, 5.954, 14.049], [4.384, 8.617, 5.381], [4.37, 9.854, 7.927], [1.676, 7.363, 12.094], [9.75, 3.142, 10.573], [9.461, 1.788, 11.5], [8.979, 3.137, 5.955], [2.074, 7.921, 17.88], [10.008, 3.449, 8.99], [5.156, 3.079, 11.446], [8.123, 1.915, 12.363], [3.672, 2.978, 22.201], [2.064, 6.888, 19.584], [8.915, 1.567, 21.715], [3.674, 1.606, 23.675], [1.925, 4.096, 21.898], [7.051, 0.308, 19.698], [0.173, 2.982, 22.196], [7.229, 2.818, 20.073], [5.475, 1.6, 19.516], [0.162, 3.471, 16.436], [5.421, 1.568, 21.715], [3.67, 6.866, 23.646], [4.884, 10.341, 15.629], [0.11, 7.66, 19.871], [8.303, 7.604, 17.69], [1.927, 9.353, 21.887], [5.361, 7.157, 19.546], [5.382, 3.361, 18.294], [7.173, 4.427, 23.719], [1.554, 5.093, 18.835], [3.669, 4.424, 23.721], [0.176, 8.236, 22.167], [5.421, 5.574, 23.285], [8.921, 4.093, 21.904], [4.233, 2.344, 15.886], [3.678, 9.662, 23.705], [8.926, 0.312, 23.293], [1.498, 1.674, 15.953], [5.42, 4.094, 21.909], [0.175, 4.426, 23.714], [7.175, 8.233, 22.171], [3.503, 4.124, 18.296], [0.172, 6.866, 23.639], [5.418, 6.821, 21.693], [3.607, 2.761, 20.063], [8.714, 6.875, 19.498], [5.43, 9.351, 21.89], [1.925, 6.826, 21.689], [6.106, 0.967, 17.501], [6.811, 5.744, 19.206], [7.17, 1.608, 23.676], [0.177, 9.664, 23.705], [0.175, 1.607, 23.666], [9.006, 1.106, 19.644], [3.677, 8.234, 22.168], [7.17, 6.866, 23.647], [7.335, 4.012, 18.368], [3.618, 8.115, 20.129], [2.011, 0.205, 17.296], [1.995, 2.638, 17.95], [8.917, 6.822, 21.69], [7.179, 9.663, 23.71], [7.177, 8.152, 20.03], [3.913, 5.739, 19.358], [3.914, 0.313, 19.158], [1.924, 5.574, 23.278], [6.801, 1.595, 15.037], [7.17, 2.98, 22.202], [0.162, 2.659, 20.077], [7.084, 9.525, 17.985], [8.922, 5.574, 23.28], [5.339, 8.414, 17.99], [9.001, 10.042, 18.392], [5.428, 0.312, 23.294], [1.928, 1.57, 21.713], [0.144, 3.751, 18.436], [8.925, 9.351, 21.888], [1.928, 0.312, 23.291], [8.278, 6.987, 15.043], [2.181, 1.229, 19.484], [3.704, 9.788, 14.137], [5.683, 4.559, 13.916], [3.317, 5.146, 16.6], [5.645, 4.875, 11.959], [0.483, 5.817, 15.253], [0.413, 9.393, 17.847], [10.222, 1.048, 15.699], [2.136, 0.657, 14.127], [7.558, 5.243, 14.456], [0.496, 0.171, 19.626], [3.942, 8.232, 13.01], [7.757, 9.405, 16.097], [2.029, 6.88, 15.94], [10.316, 8.347, 16.182], [7.531, 4.088, 16.373], [9.196, 5.042, 18.838], [8.664, 2.381, 15.778], [3.882, 4.186, 14.819], [8.886, 2.442, 18.086], [3.612, 9.369, 17.393], [6.923, 0.528, 13.2]]}, "structure_after_r2SCAN": {"cell_angstrom": [10.5, 10.5, 29.0], "elements": "Si O Si Si Si O O Si O O Si O O O O O Si O Si O O O O Si O Si Si O O O O Si O O O Si Si Si O O O Si Si Si Si O Si O O O O O O Si O O Si O O O O O O O O O Si O O Si O O Hf Hf O O O O Hf O Hf O O O O O O O Hf O O O O Hf Hf O O O Hf Hf O O Hf Hf O O O Hf O O O O O O O Hf Hf O Hf O O O O O O O O Hf O Hf O Hf Hf O O Hf O Hf O Hf O Hf Hf O O Mg O In O O In O O O In O O O In In O Mg In", "tags": "0001010000011000011101010110001101000011101101101010110000110100111010112122212111221112112122221221222122112211222122111122111212112112212211111111111111111111111", "positions_angstrom": [[4.517, 4.554, 6.27], [3.075, 4.313, 6.963], [4.161, 9.939, 6.287], [7.105, 8.118, 11.931], [8.043, 7.101, 6.353], [4.328, 0.807, 10.292], [4.951, 3.144, 5.614], [3.866, 0.668, 8.768], [1.1, 3.578, 8.63], [8.564, 9.489, 8.719], [5.426, 1.963, 6.631], [9.312, 0.48, 10.706], [0.217, 1.758, 12.423], [9.339, 2.092, 8.358], [1.422, 2.11, 6.523], [8.844, 5.83, 5.756], [1.598, 0.598, 7.104], [5.816, 8.412, 10.908], [4.361, 1.886, 11.541], [8.488, 8.423, 11.086], [9.036, 8.365, 6.415], [4.037, 6.391, 11.645], [6.899, 2.22, 7.196], [8.491, 8.504, 16.075], [2.257, 0.732, 8.582], [4.584, 7.476, 10.497], [9.328, 9.453, 10.185], [7.51, 6.721, 7.85], [4.508, 1.939, 7.984], [8.569, 0.456, 6.462], [3.208, 8.369, 10.16], [1.811, 8.818, 10.999], [5.689, 4.797, 7.377], [9.22, 4.298, 14.219], [2.621, 10.382, 6.068], [6.006, 6.187, 8.149], [9.541, 4.578, 6.472], [8.461, 1.982, 6.977], [2.796, 8.994, 15.491], [5.383, 6.259, 9.65], [0.427, 8.968, 10.155], [9.264, 9.726, 7.251], [0.172, 4.669, 14.906], [3.112, 7.155, 12.791], [1.624, 3.633, 7.077], [2.77, 2.217, 11.854], [1.699, 1.225, 12.518], [5.227, 0.574, 5.816], [7.014, 6.543, 12.365], [0.638, 4.596, 6.213], [1.546, 3.779, 14.555], [5.017, 7.252, 7.428], [2.006, 10.205, 11.908], [5.301, 1.68, 15.959], [9.304, 4.631, 8.105], [4.519, 5.859, 5.279], [5.155, 7.275, 5.802], [0.322, 10.137, 7.296], [7.027, 9.217, 13.101], [4.824, 0.931, 12.836], [6.736, 7.377, 5.418], [2.842, 6.266, 14.058], [4.384, 8.617, 5.381], [4.37, 9.854, 7.927], [1.702, 7.62, 12.094], [9.666, 3.222, 10.556], [9.38, 1.893, 11.51], [8.979, 3.137, 5.955], [1.857, 8.349, 17.827], [10.008, 3.449, 8.99], [5.181, 3.212, 11.361], [8.092, 2.039, 12.437], [3.447, 3.505, 22.164], [1.849, 7.37, 19.548], [8.69, 2.094, 21.679], [3.449, 2.133, 23.639], [1.7, 4.623, 21.862], [6.843, 0.804, 19.669], [-0.052, 3.509, 22.16], [7.016, 3.329, 20.028], [5.262, 2.086, 19.48], [-0.035, 3.924, 16.387], [5.196, 2.095, 21.678], [3.445, 7.393, 23.61], [4.719, 10.704, 15.591], [-0.114, 8.165, 19.821], [8.101, 8.129, 17.692], [1.702, 9.88, 21.85], [5.143, 7.65, 19.517], [5.161, 3.834, 18.252], [6.948, 4.954, 23.683], [1.333, 5.564, 18.815], [3.444, 4.951, 23.685], [-0.049, 8.763, 22.131], [5.196, 6.101, 23.248], [8.696, 4.62, 21.868], [4.031, 2.698, 15.837], [3.453, 10.189, 23.669], [8.7, 0.839, 23.256], [1.34, 2.09, 15.908], [5.195, 4.621, 21.873], [-0.05, 4.953, 23.677], [6.95, 8.76, 22.135], [3.276, 4.597, 18.31], [-0.053, 7.393, 23.602], [5.193, 7.348, 21.656], [3.379, 3.265, 20.04], [8.495, 7.349, 19.473], [5.205, 9.878, 21.853], [1.7, 7.353, 21.652], [5.882, 1.408, 17.472], [6.593, 6.243, 19.149], [6.945, 2.135, 23.64], [-0.048, 10.191, 23.669], [-0.05, 2.134, 23.63], [8.795, 1.613, 19.614], [3.452, 8.761, 22.132], [6.945, 7.393, 23.611], [7.113, 4.505, 18.313], [3.391, 8.616, 20.088], [1.83, 0.636, 17.28], [1.784, 3.094, 17.915], [8.692, 7.35, 21.653], [6.954, 10.19, 23.674], [6.961, 8.652, 19.994], [3.693, 6.237, 19.333], [3.701, 0.813, 19.177], [1.699, 6.101, 23.241], [6.63, 1.959, 15.019], [6.945, 3.507, 22.166], [-0.062, 3.165, 20.039], [6.889, 10.003, 17.961], [8.697, 6.101, 23.243], [5.134, 8.899, 17.965], [8.794, 10.584, 18.318], [5.203, 0.839, 23.257], [1.703, 2.097, 21.677], [-0.072, 4.231, 18.378], [8.7, 9.878, 21.851], [1.703, 0.839, 23.255], [8.025, 7.345, 15.123], [1.957, 1.715, 19.472], [3.588, 10.071, 14.093], [5.527, 4.853, 13.892], [3.134, 5.549, 16.583], [5.59, 5.013, 11.928], [0.312, 6.224, 15.124], [0.192, 9.853, 17.793], [10.062, 1.468, 15.692], [2.068, 1.007, 14.12], [7.406, 5.608, 14.391], [0.274, 0.663, 19.594], [3.993, 8.47, 13.059], [7.544, 9.853, 16.025], [1.837, 7.257, 15.897], [10.097, 8.774, 16.142], [7.331, 4.501, 16.324], [8.985, 5.539, 18.757], [8.484, 2.799, 15.747], [3.741, 4.539, 14.824], [8.676, 2.922, 18.046], [3.395, 9.793, 17.356], [6.883, 0.687, 13.341]]}, "run_times": ["melt and quench of 2 cells with the learned potential PET-MAD, 64 runs (163 atoms): 2,043 to 5,865 s each on 4 vCPUs (AMD EPYC, Intel Xeon).", "r²SCAN relaxation, 128 runs (163 atoms): 87 to 713 s each on 16 vCPUs (AMD EPYC, Intel Xeon).", "HSE06 single point, 4 runs (163 atoms): 634 to 851 s each on 16 vCPUs (AMD EPYC, Intel Xeon)."]}